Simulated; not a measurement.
{"formula": "Pt2PdSn", "space_group": "P4/mmm", "property": "surface energy and work function", "of": {"face": "(0 0 1)", "termination": "half a plane of PdSn, with 2 Pt at 2.01 Å beneath it as cut"}, "method": {"name": "r²SCAN on a slab", "program": "dft", "known_error": "In our r²SCAN tests, work functions were 0.2 eV too low on average and up to 0.7 (37 faces of 16 crystals), and five elements' mean surface energies within 21% of measurement; compounds' are untested."}, "notes": ["The surface stress is rough: in our test on one face of a metal, it went from 0.8 to 1.9 N/m with the mesh and the thickness.", "The cut leaves half of one plane on each side, and a face that ends in a whole plane can have very different values.", "The cut breaks 24.8 Pt–Pd (2.84 Å), 24.8 Pt–Sn (2.84 Å) and 12.4 Pd–Sn (2.84 Å) bonds per nm², for the two new faces together.", "The slab is bare and stoichiometric. A learned potential (PET-OMat) chose its cut and starting positions, from which r²SCAN relaxed it. A reconstruction may have been missed, and no other thickness was tried.", "The values leave out spin–orbit coupling."], "structure": {"cell": {"a": 4.014, "c": 4.016}, "sites": [["Pt", "2e", 0, 0.5, 0.5], ["Pd", "1a", 0, 0, 0], ["Sn", "1c", 0.5, 0.5, 0]], "relaxed_in": "r²SCAN", "starting_structure": "a calculated one from the Alexandria database", "slab": {"atoms": 32, "thickness_A": 16.1, "surface_cell": {"a": 5.68, "b": 5.68, "gamma": 90.0}}}, "values": {"surface_energy_J_per_m2": 1.6, "work_function_eV": 4.25, "tensile_surface_stress_averaged_over_directions_N_per_m": 1.5, "outer_atoms_move_out_from_slab_middle_A": {"Pd": -0.25, "Sn": -0.25}}, "ground_state": {"method": "r²SCAN", "program": "dft", "energy_above_hull_meV_per_atom": 0, "magnetic_order": "none"}, "notes_on_the_results": {"notes": ["Another cut of this face gives 1.77 J/m², as the mean of its two sides."]}, "run_times": {"this_property": ["The learned potential PET-OMat, first guess at the structure, which DFT may not use (4 atoms): 9 s on 4 vCPUs (Intel Xeon).", "The learned potential PET-OMat, screening and relaxations of candidate slabs, 3 runs (at most 112 atoms): from 27 s (1 face) to 82 s (13 faces) on 16 vCPUs, summing to 2.4 min.", "r²SCAN relaxation in a fixed cell, 5 runs (cell with vacuum): from 20 s (32 atoms, 49 k-points, 4 steps) to 99 s (32 atoms, 49 k-points, 6 steps) on 16 vCPUs, summing to 3.7 min.", "r²SCAN single point, 5 runs: from 7 s (8 atoms, 1,700 k-points) to 73 s (32 atoms, 100 k-points, cell with vacuum) on 16 vCPUs, summing to 4.2 min.", "r²SCAN single point, 5 runs: from 18 s (4 atoms, 3,332 k-points) to 83 s (16 atoms, 196 k-points, cell with vacuum) on 4 vCPUs (Intel Xeon), summing to 3.5 min.", "Together these used 3.0 vCPU-hours.", "These runs were for 5 cuts of its faces together."]}}